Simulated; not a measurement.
{"formula": "Rb2RhF5", "space_group": "P4/mmm", "property": "effective masses", "method": {"name": "r²SCAN without spin–orbit coupling or phonons, as the bare bands' conductivity masses, averaged over each edge's carriers at 300 K", "program": "The DFT code and BoltzTraP2 26.3.1"}, "notes": ["A carrier's mass is the harmonic mean over directions.", "The distance to the next band is the least at one k-point, among the states within 0.1 eV of the edge."], "caution": "Some of these results are doubtful; see the notes after them.", "structure": {"cell": {"a": 6.195, "c": 3.982}, "sites": [["Rb", "2e", 0, 0.5, 0.5], ["Rh", "1a", 0, 0, 0], ["F", "1b", 0, 0, 0.5], ["F", "4j", 0.2254, 0.2254, 0]], "relaxed_in": "r²SCAN", "starting_structure": "a calculated one from the Alexandria database"}, "values": {"electron_mass_mₑ": 0.8, "electron_masses_by_direction_mₑ": {"in the ab plane": 22, "along c": 0.27}, "electron_density_of_states_mass_mₑ": 3.2, "effective_density_of_conduction_states_at_300_K_per_cm3": 1.5e+20, "conduction_bottom_at": "Γ", "distance_to_the_next_conduction_band_eV": 1.93, "hole_mass_mₑ": 14, "hole_masses_by_direction_mₑ": {"in the ab plane": 17, "along c": 11}, "hole_density_of_states_mass_mₑ": 21, "effective_density_of_valence_states_at_300_K_per_cm3": 2.3e+21, "valence_top_at": "M", "distance_to_the_next_valence_band_eV": 0.0}, "ground_state": {"method": "r²SCAN", "program": "dft", "energy_above_hull_meV_per_atom": 27, "magnetic_order": "none"}, "notes_on_the_results": {"notes": ["The gap of these bands, 0.83 eV, is well under HSE06's with spin–orbit coupling, 2.60, but HSE06 can overstate the gaps of such compounds, so either may be the nearer.", "The remaining notes are on the crystal's structure and ground state.", "The crystal lies 27 meV per atom above another structure of this formula, one built by analogy with a form of Rb₂FeF₅, in space group P2_12_12_1.", "In our tests on compounds of Rh, Ir, Pd, Pt or Au with oxygen or a halogen, so narrow a gap in r²SCAN was typically 45 to 65% narrower than HSE06's, which may itself be too wide."], "on_the_method": {"known_error": "We have no test on bands as narrow as its holes', whose masses depend strongly on the functional, and whose real carriers often hop as small polarons."}}, "run_times": {"this_property": ["r²SCAN single point with band energies, 2 runs (8 atoms, 144 k-points): 6 s (bands at 1 k-point) and 8 s (bands at 48 k-points) on 4 vCPUs (AMD EPYC).", "r²SCAN single point with band energies, 5 runs (8 atoms, 144 k-points): from 5 s (bands at 210 k-points) to 6 s (bands at 251 k-points) on 16 vCPUs, summing to 26 s.", "BoltzTraP2, band interpolation and Boltzmann transport (8 atoms, 4 bands, 718 irreducible k-points): 23 s on 4 vCPUs (AMD EPYC).", "Together these used 9.4 vCPU-minutes."]}}